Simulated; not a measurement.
{"material": "amorphous SiO₂/largely crystalline HfO₂ with an oxide layer of 50% B and 50% V", "family": "dipole layers between amorphous silica and largely crystalline hafnia", "design": {"dopant": "B", "codopant": "V", "share": 50}, "added_cations_1e14_per_cm2": {"B": 3.63, "V": 3.63}, "method": "Learned potentials made this structure. NEP89 quenched the two films, and PET-MAD relaxed them, and then, with every mass set to 25 u, melted the middle of the stack at 5000 K, held it at 3200 K for 4.5 ps, cooled it to 1400 K in 9 ps and then to 100 K, and relaxed it. r²SCAN at 500 eV (PAW, Γ point, dipole correction) then relaxed it for up to 12 steps, towards 0.12 eV/Å. Atoms tagged 0 stayed where the potentials put them, and those tagged 2 moved as one body. The undoped stacks' and crystalline oxides' values were calculated beforehand in the DFT code, with the same PAW files. A threshold shift is the vacuum step of a blank, which is the same stack with a layer of HfO₂, less this stack's.", "check_against_measurements": "This method missed its check: for six elements, differences between mean shifts were 0.32 V off, where 0.25 was allowed and predicting no change gives 0.44. That supports a large change's direction, and not its size. The other quantities are unchecked. No measured shift was compared for B. No measured shift was compared for V.", "limits": "There is no silicon channel, gate metal or fixed charge, and the layer was put at the interface by hand. The potentials have no explicit long-range electrostatics. PET-MAD's energies favour large dipoles more than r²SCAN's do, so it probably exaggerates differences between layers. The slab's free faces can set its gap. The melt's height is fixed by an assumed volume for each oxide, which the added thickness mostly repeats.", "note": "This is one small glass. Its step scatters from glass to glass by 0.6 to 1.2 V, depending on the layer, so only the mean of many is a prediction. A state's shares are as the DFT code divides it among the atoms, and another division would give other shares.", "zero_of_the_shifts": "The blank only adds HfO₂ to HfO₂, which should shift nothing, yet its vacuum step lies 0.26 ± 0.05 V from that of the stack with no layer, for an unknown cause. So the zero of these shifts is unsure by about that much, and those from the blank were mostly more negative than the measured ones. This layer's mean shift is negative from the blank and positive from the stack with no layer, so the calculation doesn't show which way it moves a threshold.", "threshold_shift_of_all_cells_V": {"mean": -0.164, "standard_error": 0.074, "cells": 119, "mean_from_the_stack_with_no_layer": 0.111}, "r2SCAN": {"vacuum_step_hafnia_less_silica_eV": -1.97, "slab_gap_eV": 2.211, "highest_filled_state_shares": {"Si": 0.0, "O": 0.94, "Hf": 0.04, "V": 0.0, "B": 0.01}, "lowest_empty_state_shares": {"Si": 0.0, "O": 0.26, "Hf": 0.01, "V": 0.72, "B": 0.01}, "threshold_shift_V": -0.113, "largest_force_left_eV_per_angstrom": 0.082, "dopants": {"B": {"effective_coordination_number": 2.98, "oxygen_bond_angstrom": 1.369, "share_of_its_oxygens_on_Si": 0.17, "share_of_its_oxygens_on_Hf": 0.58}, "V": {"effective_coordination_number": 4.12, "oxygen_bond_angstrom": 1.753, "share_of_its_oxygens_on_Si": 0.25, "share_of_its_oxygens_on_Hf": 0.38}}, "Si_O_Si_bridges": 44, "oxygens_on_one_Si": 8, "O_O_bonds": 0}, "structure_from_the_learned_potentials": {"cell_angstrom": [10.5, 10.5, 29.0], "elements": "Si Si Si O O Si O Si O O O O O Si O Si O Si O O O Si O O Si O O O O O Si Si Si O Si Si O Si O O O O Si O Si O O O O O Si Si O O O Si Si O O O Si O O Si O O O O O O O O Hf O O O Hf O O O O O O O O O O O Hf Hf O O O O Hf O Hf Hf Hf Hf Hf O O O O Hf O Hf O Hf Hf O O O O Hf O O Hf O Hf Hf Hf O O Hf Hf O Hf Hf O O O O Hf O O O O O O O O O O O V B B O O O O O V O V O B V O O O O B O O O", "tags": "100000100111101010100010000011111100110000011010001111111110111101101000122212212212222111111221112121211212122211211122211221112212212111221221111111111111111111111111", "positions_angstrom": [[4.451, 6.14, 11.844], [4.351, 6.326, 8.713], [2.448, 8.462, 7.864], [2.838, 4.144, 6.024], [7.627, 9.33, 5.166], [5.653, 1.527, 7.614], [4.906, 0.946, 8.961], [7.677, 0.293, 5.861], [6.146, 0.677, 6.294], [0.944, 4.328, 12.809], [0.338, 6.379, 14.378], [3.994, 6.258, 10.284], [4.325, 7.709, 12.406], [7.079, 5.138, 5.966], [8.38, 0.322, 12.078], [1.261, 4.443, 6.274], [2.135, 3.54, 10.401], [0.442, 7.311, 6.215], [3.831, 9.814, 10.826], [1.574, 8.473, 6.481], [0.241, 3.421, 5.473], [9.214, 2.897, 5.789], [9.348, 5.965, 12.137], [8.537, 1.519, 5.13], [8.112, 7.9, 5.796], [5.745, 7.101, 8.555], [7.882, 7.853, 7.417], [10.353, 6.924, 7.666], [10.477, 3.064, 9.705], [8.156, 2.928, 11.691], [0.302, 7.236, 9.228], [8.994, 1.563, 11.241], [8.71, 7.126, 11.179], [0.728, 5.836, 9.954], [7.291, 6.694, 8.406], [4.309, 4.074, 6.703], [5.938, 9.799, 12.334], [7.487, 9.639, 12.7], [3.362, 9.729, 8.212], [4.557, 2.524, 7.015], [8.149, 4.062, 5.405], [8.451, 0.153, 7.279], [8.473, 1.536, 8.147], [9.816, 7.927, 10.301], [3.564, 0.195, 9.501], [7.405, 5.312, 7.558], [1.479, 8.323, 9.147], [3.285, 7.091, 7.778], [7.002, 2.208, 8.217], [9.685, 7.836, 5.362], [4.389, 9.37, 12.286], [10.244, 5.3, 13.348], [7.851, 6.489, 9.921], [2.555, 4.563, 14.884], [2.787, 2.424, 13.419], [1.169, 2.155, 10.46], [2.989, 1.028, 14.318], [8.837, 1.15, 9.67], [0.143, 1.523, 11.573], [4.376, 4.826, 8.137], [2.46, 4.041, 13.33], [7.944, 8.181, 12.126], [5.516, 2.755, 12.204], [0.987, 4.324, 9.482], [0.984, 4.418, 7.894], [2.184, 1.05, 9.806], [3.627, 10.308, 13.409], [9.368, 2.627, 7.387], [5.222, 6.308, 18.03], [7.318, 6.586, 5.232], [1.026, 5.926, 5.636], [5.529, 4.662, 5.777], [0.956, 10.046, 19.653], [3.767, 6.392, 22.047], [6.254, 1.146, 23.806], [3.767, 9.892, 22.049], [9.059, 4.677, 18.332], [6.296, 6.393, 21.85], [1.049, 6.388, 21.871], [0.71, 0.146, 17.435], [6.253, 4.644, 23.804], [3.455, 1.138, 23.867], [4.942, 2.917, 18.238], [8.694, 8.14, 23.87], [1.009, 4.639, 23.827], [6.254, 8.149, 23.8], [9.023, 2.885, 22.055], [7.112, 9.184, 17.815], [6.386, 9.967, 19.677], [3.642, 4.776, 18.427], [4.381, 4.747, 16.415], [2.331, 4.476, 20.003], [7.458, 8.152, 20.092], [6.296, 9.899, 21.846], [2.306, 6.389, 23.45], [10.111, 2.876, 18.176], [1.225, 6.21, 19.754], [0.578, 6.701, 16.342], [10.141, 1.137, 22.35], [9.139, 1.102, 17.922], [7.547, 9.89, 23.434], [0.061, 8.07, 20.153], [1.05, 9.89, 21.869], [9.396, 9.96, 18.992], [2.356, 1.096, 19.364], [2.305, 2.888, 23.45], [4.093, 6.464, 15.008], [10.138, 4.637, 22.352], [2.642, 8.955, 19.364], [7.547, 6.39, 23.437], [2.306, 9.89, 23.451], [9.023, 9.888, 22.053], [10.459, 1.26, 20.251], [5.418, 8.354, 16.345], [6.298, 2.888, 21.847], [1.187, 2.832, 19.599], [5.072, 4.682, 20.158], [7.467, 1.303, 19.094], [7.546, 2.886, 23.436], [3.454, 8.139, 23.866], [4.885, 4.642, 22.331], [6.224, 2.831, 19.757], [6.448, 6.325, 19.71], [1.051, 2.884, 21.868], [3.769, 2.891, 22.051], [8.976, 8.03, 18.612], [3.639, 1.486, 17.751], [5.072, 10.218, 17.913], [4.884, 8.143, 22.329], [4.886, 1.142, 22.33], [1.747, 8.457, 15.835], [1.01, 8.141, 23.827], [8.693, 4.636, 23.868], [2.019, 5.867, 17.559], [10.139, 8.14, 22.352], [10.32, 4.612, 20.134], [5.188, 1.077, 20.26], [2.442, 3.112, 17.886], [1.01, 1.141, 23.827], [8.696, 1.136, 23.869], [8.559, 0.547, 16.138], [9.024, 6.389, 22.058], [3.453, 4.641, 23.865], [4.904, 8.274, 20.063], [7.801, 6.385, 18.261], [7.572, 9.806, 14.324], [0.734, 9.785, 15.857], [5.863, 9.282, 17.262], [8.648, 10.18, 15.078], [3.714, 1.302, 15.759], [9.866, 9.66, 14.724], [10.262, 6.357, 18.368], [7.889, 3.489, 16.755], [3.224, 6.721, 19.556], [8.033, 4.507, 15.423], [9.254, 4.26, 14.157], [5.37, 6.583, 16.264], [1.534, 0.47, 14.831], [3.614, 5.212, 15.397], [6.681, 3.777, 12.419], [5.949, 5.426, 11.978], [7.549, 4.38, 19.658], [6.818, 3.889, 14.18], [6.818, 6.004, 15.664], [3.576, 8.029, 19.608], [9.99, 8.325, 16.871], [9.339, 5.423, 16.333], [3.469, 5.046, 12.551]]}, "structure_after_r2SCAN": {"cell_angstrom": [10.5, 10.5, 29.0], "elements": "Si Si Si O O Si O Si O O O O O Si O Si O Si O O O Si O O Si O O O O O Si Si Si O Si Si O Si O O O O Si O Si O O O O O Si Si O O O Si Si O O O Si O O Si O O O O O O O O Hf O O O Hf O O O O O O O O O O O Hf Hf O O O O Hf O Hf Hf Hf Hf Hf O O O O Hf O Hf O Hf Hf O O O O Hf O O Hf O Hf Hf Hf O O Hf Hf O Hf Hf O O O O Hf O O O O O O O O O O O V B B O O O O O V O V O B V O O O O B O O O", "tags": "100000100111101010100010000011111100110000011010001111111110111101101000122212212212222111111221112121211212122211211122211221112212212111221221111111111111111111111111", "positions_angstrom": [[4.514, 6.116, 11.772], [4.351, 6.326, 8.713], [2.448, 8.462, 7.864], [2.838, 4.144, 6.024], [7.627, 9.33, 5.166], [5.653, 1.527, 7.614], [4.924, 0.939, 8.961], [7.677, 0.293, 5.861], [6.146, 0.677, 6.294], [1.009, 4.243, 12.596], [0.429, 6.315, 14.097], [3.96, 6.268, 10.26], [4.432, 7.672, 12.344], [7.079, 5.138, 5.966], [8.444, 0.292, 12.019], [1.261, 4.443, 6.274], [2.213, 3.512, 10.328], [0.442, 7.311, 6.215], [3.849, 9.76, 10.768], [1.574, 8.473, 6.481], [0.241, 3.421, 5.473], [9.214, 2.897, 5.789], [9.323, 5.839, 12.019], [8.537, 1.519, 5.13], [8.112, 7.9, 5.796], [5.745, 7.101, 8.555], [7.882, 7.853, 7.417], [10.353, 6.924, 7.666], [10.511, 3.084, 9.731], [8.235, 2.912, 11.596], [0.328, 7.224, 9.22], [9.068, 1.532, 11.196], [8.727, 7.08, 11.144], [0.798, 5.838, 9.948], [7.291, 6.694, 8.406], [4.309, 4.074, 6.703], [6.017, 9.761, 12.159], [7.539, 9.608, 12.608], [3.362, 9.729, 8.212], [4.557, 2.524, 7.015], [8.149, 4.062, 5.405], [8.451, 0.153, 7.279], [8.473, 1.536, 8.147], [9.835, 7.892, 10.297], [3.583, 0.188, 9.484], [7.405, 5.312, 7.558], [1.484, 8.328, 9.145], [3.285, 7.091, 7.778], [7.002, 2.208, 8.217], [9.685, 7.836, 5.362], [4.475, 9.318, 12.185], [10.3, 5.182, 13.152], [7.852, 6.477, 9.902], [2.581, 4.464, 14.702], [2.87, 2.36, 13.182], [1.216, 2.151, 10.431], [3.06, 0.999, 14.122], [8.895, 1.12, 9.636], [0.206, 1.494, 11.543], [4.376, 4.826, 8.137], [2.52, 3.968, 13.137], [8.011, 8.124, 12.137], [5.575, 2.708, 12.001], [1.037, 4.323, 9.474], [0.984, 4.418, 7.894], [2.207, 1.032, 9.787], [3.744, 10.25, 13.32], [9.368, 2.627, 7.387], [5.302, 6.302, 17.694], [7.318, 6.586, 5.232], [1.026, 5.926, 5.636], [5.529, 4.662, 5.777], [1.03, 10.039, 19.314], [3.822, 6.402, 21.689], [6.309, 1.156, 23.448], [3.822, 9.902, 21.691], [9.141, 4.691, 18.027], [6.351, 6.402, 21.492], [1.104, 6.398, 21.513], [0.819, 0.137, 17.16], [6.308, 4.654, 23.446], [3.509, 1.148, 23.509], [5.045, 2.92, 17.904], [8.749, 8.15, 23.512], [1.063, 4.649, 23.469], [6.309, 8.159, 23.442], [9.078, 2.895, 21.697], [7.194, 9.157, 17.458], [6.466, 9.975, 19.314], [3.722, 4.767, 18.111], [4.498, 4.714, 16.11], [2.4, 4.502, 19.687], [7.516, 8.165, 19.751], [6.351, 9.909, 21.488], [2.36, 6.399, 23.092], [10.241, 2.928, 17.839], [1.304, 6.234, 19.413], [0.663, 6.71, 16.025], [10.196, 1.147, 21.992], [9.264, 1.151, 17.686], [7.602, 9.9, 23.076], [0.141, 8.073, 19.815], [1.105, 9.9, 21.511], [9.466, 9.949, 18.678], [2.428, 1.097, 19.124], [2.36, 2.898, 23.092], [4.079, 6.416, 14.742], [10.193, 4.647, 21.994], [2.708, 8.955, 18.938], [7.601, 6.4, 23.079], [2.36, 9.899, 23.093], [9.078, 9.898, 21.695], [10.486, 1.28, 19.863], [5.485, 8.327, 16.003], [6.353, 2.898, 21.489], [1.279, 2.847, 19.274], [5.142, 4.685, 19.815], [7.547, 1.297, 18.787], [7.601, 2.896, 23.078], [3.509, 8.149, 23.508], [4.94, 4.652, 21.973], [6.318, 2.842, 19.408], [6.515, 6.34, 19.365], [1.106, 2.894, 21.51], [3.824, 2.901, 21.693], [9.041, 8.039, 18.26], [3.749, 1.454, 17.53], [5.166, 10.203, 17.562], [4.939, 8.153, 21.97], [4.941, 1.152, 21.972], [1.802, 8.463, 15.521], [1.065, 8.151, 23.469], [8.747, 4.646, 23.51], [2.105, 5.856, 17.22], [10.194, 8.15, 21.994], [10.389, 4.642, 19.802], [5.236, 1.085, 19.884], [2.546, 3.086, 17.611], [1.065, 1.151, 23.469], [8.751, 1.146, 23.511], [8.719, 0.603, 15.902], [9.079, 6.399, 21.7], [3.508, 4.651, 23.507], [4.958, 8.292, 19.703], [7.88, 6.386, 17.948], [7.579, 9.813, 14.233], [0.772, 9.779, 15.577], [5.947, 9.257, 16.9], [8.72, 10.21, 14.867], [3.765, 1.3, 15.554], [9.911, 9.691, 14.423], [10.349, 6.376, 18.024], [7.952, 3.492, 16.547], [3.303, 6.728, 19.21], [8.104, 4.478, 15.185], [9.367, 4.113, 13.993], [5.43, 6.553, 15.926], [1.58, 0.474, 14.577], [3.646, 5.155, 15.149], [6.73, 3.739, 12.232], [6.014, 5.407, 11.85], [7.626, 4.394, 19.343], [6.891, 3.815, 13.985], [6.88, 5.976, 15.32], [3.646, 8.037, 19.222], [10.052, 8.344, 16.534], [9.375, 5.465, 16.031], [3.554, 4.989, 12.44]]}, "run_times": ["melt and quench of 2 cells with the learned potential PET-MAD, 64 runs (168 atoms): 3,073 to 8,856 s each on 4 vCPUs (AMD EPYC, Intel Xeon).", "r²SCAN relaxation, 128 runs (168 atoms): 133 to 904 s each on 16 vCPUs (AMD EPYC, Intel Xeon).", "HSE06 single point, 4 runs (168 atoms): 426 to 1,150 s each on 16 vCPUs (AMD EPYC, Intel Xeon)."]}